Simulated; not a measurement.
{"formula": "Y2GaGe", "space_group": "P2_1/m", "property": "Bader charges", "method": {"name": "r²SCAN, with Bader's analysis of the density", "program": "our DFT code", "known_error": "In our tests on over 100 crystals, our DFT code's and VASP's mean charges of an element differed by 0.01 e in the median, and by about 0.3 e at most, in perchlorates, where our DFT code's match a calculation with all the electrons."}, "notes": ["A Bader charge is not an oxidation state: in a salt it's usually smaller, and in an alloy it also counts how the atoms share the space.", "Our own script averages the atoms' charges, and gives any maximum of the density on a bond between two like atoms of a non-metal or metalloid to those atoms.", "Electrons between the atoms, as in an electride, count as an atom's unless the density has a maximum there."], "caution": "The crystal's structure or ground state is in some doubt; see the notes after the results.", "structure": {"cell": {"a": 5.802, "b": 3.986, "c": 8.436, "beta": 107.72}, "sites": [["Y", "2e", 0.2069, 0.25, 0.4283], ["Y", "2e", 0.7111, 0.25, 0.9315], ["Ga", "2e", 0.632, 0.25, 0.2892], ["Ge", "2e", 0.1348, 0.25, 0.7901]], "relaxed_in": "r²SCAN", "starting_structure": "a calculated one from the Open Quantum Materials Database"}, "values": {"mean_charges_e": {"Y": 1.55, "Ga": -1.36, "Ge": -1.73}, "mean_basin_volumes_Å3": {"Y": 17.5, "Ga": 27.9, "Ge": 29.9}}, "ground_state": {"method": "r²SCAN", "program": "our DFT code", "energy_above_hull_meV_per_atom": 0, "magnetic_order": "ferromagnetic", "kind_of_order_is_decided_in_this_method": false}, "notes_on_the_results": {"notes": ["The remaining notes are on the crystal's structure and ground state.", "The magnetic order is undecided, since the lowest states are too close to rank with confidence. DFT often gives a metal weak moments that the real one lacks, so this one's may not be real."]}, "run_times": {"this_property": ["Our DFT code, r²SCAN single point with Bader charges (8 atoms, 486 k-points, spin-polarised): 49 s on 16 vCPUs (AMD EPYC)."]}}